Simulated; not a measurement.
{"series": "A free film of antipolar orthorhombic (Pbca) ZrO2 with (001) faces, at its crystal's own lattice, bare", "what_changes": "the thickness", "about": "These values are gathered from the members' own records, and the series may have further members that aren't given here. A pair of members is compared in the methods that have both. The methods disagree on it if two put it in opposite orders, each by more than any stated margin, and it's otherwise too close to tell if one is within that margin. Signs are counted likewise. A percentage is null where the mean size is within the margin. Agreement between methods doesn't show that they're right.", "quantities": [{"quantity": "the mean surface energy of its two faces, in J/m²", "methods_and_checks": ["Single points, in VASP unless another code is named, on r²SCAN+rVV10 structures that the learned potential PET-MAD searched, at 0 K with static nuclei. One-shot HSE06 is HSE06's energy and levels on r²SCAN+rVV10's orbitals, without self-consistency. r²SCAN+rVV10's bare surface energies, as means over Wulff shapes, against 17 measured on oxides, nearly all by calorimetry on powders: 28% off on average (our mark is 25%), and 7 are too large in size; the changes between them are 79% off (mark 50%), and 37 of 49 go the right way. This missed our marks. The measurements disagree too: monoclinic ZrO2 has 3.45 J/m² by its heat of solution (Radha et al., 2009), and 1.93 by that of adsorbing water (Drazin and Castro, 2015). r²SCAN+rVV10's shifts of the outer atoms, against 18 from diffraction on TiO2, Al2O3, MgO and ZnO: 64% off on average (our mark is 40%), and 12 are too large in size; 16 of 18 have the right sign. This missed our marks. A search with twice the effort, from another seed, found a lower form, by over 0.02 J/m², in 0 of 40 bare films that keep their phase. The largest gain was 0.00 J/m², or 0% of their mean surface energy. The records give the forms so found, but a film with no such start may have missed as much."], "members": [{"member": "2 layers", "note": "It has left its phase, as it was cut."}, {"member": "4 layers", "note": "A film that we count as having left this phase is 0.21 J/m² lower in r²SCAN+rVV10. It narrowly fails our marks itself, but is counted as keeping its phase, since it has a thicker film's faces. Any faces with which it leaves its phase are passed over, so its faces needn't be those that it has at other thicknesses. It was cut through a plane of cations, which left at least one face grooved or stepped, with its outer plane only partly filled. Its layers here are equal groups of cations in order of their heights as cut, and one may span two planes.", "r²SCAN+rVV10": 1.958, "r²SCAN": 1.698, "PBEsol": 1.554, "LDA": 1.801, "one-shot HSE06": 1.562}, {"member": "5 layers", "note": "A film that we count as having left this phase is 0.18 J/m² lower in r²SCAN+rVV10. Any faces with which it leaves its phase are passed over, so its faces needn't be those that it has at other thicknesses. It was cut through a plane of cations, which left at least one face grooved or stepped, with its outer plane only partly filled. Its layers here are equal groups of cations in order of their heights as cut, and one may span two planes.", "r²SCAN+rVV10": 1.974, "r²SCAN": 1.711, "PBEsol": 1.57, "LDA": 1.818, "one-shot HSE06": 1.578}, {"member": "6 layers", "note": "A film that we count as having left this phase is 0.16 J/m² lower in r²SCAN+rVV10. Any faces with which it leaves its phase are passed over, so its faces needn't be those that it has at other thicknesses. It was cut through a plane of cations, which left at least one face grooved or stepped, with its outer plane only partly filled. Its layers here are equal groups of cations in order of their heights as cut, and one may span two planes.", "r²SCAN+rVV10": 1.971, "r²SCAN": 1.707, "PBEsol": 1.565, "LDA": 1.812, "one-shot HSE06": 1.574, "PBEsol in Quantum ESPRESSO": 1.584}, {"member": "8 layers", "note": "It was cut through a plane of cations, which left at least one face grooved or stepped, with its outer plane only partly filled. Its layers here are equal groups of cations in order of their heights as cut, and one may span two planes.", "r²SCAN+rVV10": 1.972, "r²SCAN": 1.706, "PBEsol": 1.566, "LDA": 1.817, "one-shot HSE06": 1.574}], "agreement": {"margin": 0.02, "all methods": {"on_each_member's_sign": {"agree": 4, "disagree": 0}, "on_each_pair's_order": {"agree": 0, "disagree": 0, "too_close_to_tell": 6}}, "r²SCAN against r²SCAN+rVV10": {"on_each_member's_sign": {"agree": 4, "disagree": 0}, "on_each_pair's_order": {"agree": 0, "disagree": 0, "too_close_to_tell": 6}, "mean_difference": -0.263, "mean_absolute_difference_as_percent_of_the_mean_size": 13.4, "mean_absolute_difference_in_changes_between_members_as_percent_of_their_mean_size": null}, "PBEsol against r²SCAN+rVV10": {"on_each_member's_sign": {"agree": 4, "disagree": 0}, "on_each_pair's_order": {"agree": 0, "disagree": 0, "too_close_to_tell": 6}, "mean_difference": -0.405, "mean_absolute_difference_as_percent_of_the_mean_size": 20.6, "mean_absolute_difference_in_changes_between_members_as_percent_of_their_mean_size": null}, "LDA against r²SCAN+rVV10": {"on_each_member's_sign": {"agree": 4, "disagree": 0}, "on_each_pair's_order": {"agree": 0, "disagree": 0, "too_close_to_tell": 6}, "mean_difference": -0.157, "mean_absolute_difference_as_percent_of_the_mean_size": 8.0, "mean_absolute_difference_in_changes_between_members_as_percent_of_their_mean_size": null}, "one-shot HSE06 against r²SCAN+rVV10": {"on_each_member's_sign": {"agree": 4, "disagree": 0}, "on_each_pair's_order": {"agree": 0, "disagree": 0, "too_close_to_tell": 6}, "mean_difference": -0.397, "mean_absolute_difference_as_percent_of_the_mean_size": 20.2, "mean_absolute_difference_in_changes_between_members_as_percent_of_their_mean_size": null}}}, {"quantity": "the film's energy over the compound's usual crystal, in meV per cation", "methods_and_checks": ["Single points, in VASP unless another code is named, on r²SCAN+rVV10 structures that the learned potential PET-MAD searched, at 0 K with static nuclei. One-shot HSE06 is HSE06's energy and levels on r²SCAN+rVV10's orbitals, without self-consistency. r²SCAN+rVV10's bare surface energies, as means over Wulff shapes, against 17 measured on oxides, nearly all by calorimetry on powders: 28% off on average (our mark is 25%), and 7 are too large in size; the changes between them are 79% off (mark 50%), and 37 of 49 go the right way. This missed our marks. The measurements disagree too: monoclinic ZrO2 has 3.45 J/m² by its heat of solution (Radha et al., 2009), and 1.93 by that of adsorbing water (Drazin and Castro, 2015). r²SCAN+rVV10's shifts of the outer atoms, against 18 from diffraction on TiO2, Al2O3, MgO and ZnO: 64% off on average (our mark is 40%), and 12 are too large in size; 16 of 18 have the right sign. This missed our marks. A search with twice the effort, from another seed, found a lower form, by over 0.02 J/m², in 0 of 40 bare films that keep their phase. The largest gain was 0.00 J/m², or 0% of their mean surface energy. The records give the forms so found, but a film with no such start may have missed as much."], "members": [{"member": "2 layers", "note": "It has left its phase, as it was cut.", "r²SCAN+rVV10": 1221.6, "r²SCAN": 1029.2, "PBEsol": 973.4, "LDA": 1209.1, "one-shot HSE06": 897.1, "HSE06": 898.7}, {"member": "4 layers", "note": "A film that we count as having left this phase is 0.21 J/m² lower in r²SCAN+rVV10. It narrowly fails our marks itself, but is counted as keeping its phase, since it has a thicker film's faces. Any faces with which it leaves its phase are passed over, so its faces needn't be those that it has at other thicknesses. It was cut through a plane of cations, which left at least one face grooved or stepped, with its outer plane only partly filled. Its layers here are equal groups of cations in order of their heights as cut, and one may span two planes.", "r²SCAN+rVV10": 830.6, "r²SCAN": 741.6, "PBEsol": 683.6, "LDA": 771.0, "one-shot HSE06": 700.1}, {"member": "5 layers", "note": "A film that we count as having left this phase is 0.18 J/m² lower in r²SCAN+rVV10. Any faces with which it leaves its phase are passed over, so its faces needn't be those that it has at other thicknesses. It was cut through a plane of cations, which left at least one face grooved or stepped, with its outer plane only partly filled. Its layers here are equal groups of cations in order of their heights as cut, and one may span two planes.", "r²SCAN+rVV10": 673.8, "r²SCAN": 605.6, "PBEsol": 560.3, "LDA": 627.7, "one-shot HSE06": 576.5}, {"member": "6 layers", "note": "A film that we count as having left this phase is 0.16 J/m² lower in r²SCAN+rVV10. Any faces with which it leaves its phase are passed over, so its faces needn't be those that it has at other thicknesses. It was cut through a plane of cations, which left at least one face grooved or stepped, with its outer plane only partly filled. Its layers here are equal groups of cations in order of their heights as cut, and one may span two planes.", "r²SCAN+rVV10": 564.2, "r²SCAN": 510.3, "PBEsol": 472.4, "LDA": 525.9, "one-shot HSE06": 488.2}, {"member": "8 layers", "note": "It was cut through a plane of cations, which left at least one face grooved or stepped, with its outer plane only partly filled. Its layers here are equal groups of cations in order of their heights as cut, and one may span two planes.", "r²SCAN+rVV10": 428.6, "r²SCAN": 392.3, "PBEsol": 364.8, "LDA": 402.0, "one-shot HSE06": 379.8}], "agreement": {"margin": 3.0, "all methods": {"on_each_member's_sign": {"agree": 5, "disagree": 0}, "on_each_pair's_order": {"agree": 10, "disagree": 0}}, "r²SCAN against r²SCAN+rVV10": {"on_each_member's_sign": {"agree": 5, "disagree": 0}, "on_each_pair's_order": {"agree": 10, "disagree": 0}, "mean_difference": -88.0, "mean_absolute_difference_as_percent_of_the_mean_size": 11.8, "mean_absolute_difference_in_changes_between_members_as_percent_of_their_mean_size": 18.7}, "PBEsol against r²SCAN+rVV10": {"on_each_member's_sign": {"agree": 5, "disagree": 0}, "on_each_pair's_order": {"agree": 10, "disagree": 0}, "mean_difference": -133.0, "mean_absolute_difference_as_percent_of_the_mean_size": 17.9, "mean_absolute_difference_in_changes_between_members_as_percent_of_their_mean_size": 22.9}, "LDA against r²SCAN+rVV10": {"on_each_member's_sign": {"agree": 5, "disagree": 0}, "on_each_pair's_order": {"agree": 10, "disagree": 0}, "mean_difference": -36.6, "mean_absolute_difference_as_percent_of_the_mean_size": 4.9, "mean_absolute_difference_in_changes_between_members_as_percent_of_their_mean_size": 6.1}, "one-shot HSE06 against r²SCAN+rVV10": {"on_each_member's_sign": {"agree": 5, "disagree": 0}, "on_each_pair's_order": {"agree": 10, "disagree": 0}, "mean_difference": -135.0, "mean_absolute_difference_as_percent_of_the_mean_size": 18.2, "mean_absolute_difference_in_changes_between_members_as_percent_of_their_mean_size": 32.7}}}, {"quantity": "the film's gap, in eV", "methods_and_checks": ["Single points, in VASP unless another code is named, on r²SCAN+rVV10 structures that the learned potential PET-MAD searched, at 0 K with static nuclei. One-shot HSE06 is HSE06's energy and levels on r²SCAN+rVV10's orbitals, without self-consistency. The crystals' ionisation energies in HSE06, one-shot or self-consistent, against 9 from photoemission on oxides and GaN: 7% off on average (our mark is 10%), and 3 are too large in size; the changes between them are 71% off (mark 50%), and 24 of 27 go the right way. This missed our marks. A search with twice the effort, from another seed, found a lower form, by over 0.02 J/m², in 0 of 40 bare films that keep their phase. The largest gain was 0.00 J/m², or 0% of their mean surface energy. The records give the forms so found, but a film with no such start may have missed as much. One-shot gaps are wider than self-consistent ones by 10% in TiO2, 32% in CeO2, and within 5% of them in our other compounds that had both."], "members": [{"member": "2 layers", "note": "It has left its phase, as it was cut.", "r²SCAN+rVV10": 4.98, "one-shot HSE06": 6.18, "HSE06": 6.08}, {"member": "4 layers", "note": "A film that we count as having left this phase is 0.21 J/m² lower in r²SCAN+rVV10. It narrowly fails our marks itself, but is counted as keeping its phase, since it has a thicker film's faces. Any faces with which it leaves its phase are passed over, so its faces needn't be those that it has at other thicknesses. It was cut through a plane of cations, which left at least one face grooved or stepped, with its outer plane only partly filled. Its layers here are equal groups of cations in order of their heights as cut, and one may span two planes.", "r²SCAN+rVV10": 3.81, "one-shot HSE06": 4.97}, {"member": "5 layers", "note": "A film that we count as having left this phase is 0.18 J/m² lower in r²SCAN+rVV10. Any faces with which it leaves its phase are passed over, so its faces needn't be those that it has at other thicknesses. It was cut through a plane of cations, which left at least one face grooved or stepped, with its outer plane only partly filled. Its layers here are equal groups of cations in order of their heights as cut, and one may span two planes.", "r²SCAN+rVV10": 3.77, "one-shot HSE06": 4.93}, {"member": "6 layers", "note": "A film that we count as having left this phase is 0.16 J/m² lower in r²SCAN+rVV10. Any faces with which it leaves its phase are passed over, so its faces needn't be those that it has at other thicknesses. It was cut through a plane of cations, which left at least one face grooved or stepped, with its outer plane only partly filled. Its layers here are equal groups of cations in order of their heights as cut, and one may span two planes.", "r²SCAN+rVV10": 3.77, "one-shot HSE06": 4.94}, {"member": "8 layers", "note": "It was cut through a plane of cations, which left at least one face grooved or stepped, with its outer plane only partly filled. Its layers here are equal groups of cations in order of their heights as cut, and one may span two planes.", "r²SCAN+rVV10": 3.75, "one-shot HSE06": 4.93}], "agreement": {"margin": 0.05, "all methods": {"on_each_member's_sign": {"agree": 5, "disagree": 0}, "on_each_pair's_order": {"agree": 4, "disagree": 0, "too_close_to_tell": 6}}, "one-shot HSE06 against r²SCAN+rVV10": {"on_each_member's_sign": {"agree": 5, "disagree": 0}, "on_each_pair's_order": {"agree": 4, "disagree": 0, "too_close_to_tell": 6}, "mean_difference": 1.17, "mean_absolute_difference_as_percent_of_the_mean_size": 29.2, "mean_absolute_difference_in_changes_between_members_as_percent_of_their_mean_size": 4.0}}}, {"quantity": "the crystal's ionisation energy through the film's faces, as their mean, in eV", "methods_and_checks": ["Single points, in VASP unless another code is named, on r²SCAN+rVV10 structures that the learned potential PET-MAD searched, at 0 K with static nuclei. One-shot HSE06 is HSE06's energy and levels on r²SCAN+rVV10's orbitals, without self-consistency. The crystals' ionisation energies in HSE06, one-shot or self-consistent, against 9 from photoemission on oxides and GaN: 7% off on average (our mark is 10%), and 3 are too large in size; the changes between them are 71% off (mark 50%), and 24 of 27 go the right way. This missed our marks. A search with twice the effort, from another seed, found a lower form, by over 0.02 J/m², in 0 of 40 bare films that keep their phase. The largest gain was 0.00 J/m², or 0% of their mean surface energy. The records give the forms so found, but a film with no such start may have missed as much. One-shot gaps are wider than self-consistent ones by 10% in TiO2, 32% in CeO2, and within 5% of them in our other compounds that had both."], "members": [{"member": "2 layers", "note": "It has left its phase, as it was cut."}, {"member": "4 layers", "note": "A film that we count as having left this phase is 0.21 J/m² lower in r²SCAN+rVV10. It narrowly fails our marks itself, but is counted as keeping its phase, since it has a thicker film's faces. Any faces with which it leaves its phase are passed over, so its faces needn't be those that it has at other thicknesses. It was cut through a plane of cations, which left at least one face grooved or stepped, with its outer plane only partly filled. Its layers here are equal groups of cations in order of their heights as cut, and one may span two planes.", "r²SCAN+rVV10": 7.63, "one-shot HSE06": 8.39}, {"member": "5 layers", "note": "A film that we count as having left this phase is 0.18 J/m² lower in r²SCAN+rVV10. Any faces with which it leaves its phase are passed over, so its faces needn't be those that it has at other thicknesses. It was cut through a plane of cations, which left at least one face grooved or stepped, with its outer plane only partly filled. Its layers here are equal groups of cations in order of their heights as cut, and one may span two planes.", "r²SCAN+rVV10": 7.65, "one-shot HSE06": 8.4}, {"member": "6 layers", "note": "A film that we count as having left this phase is 0.16 J/m² lower in r²SCAN+rVV10. Any faces with which it leaves its phase are passed over, so its faces needn't be those that it has at other thicknesses. It was cut through a plane of cations, which left at least one face grooved or stepped, with its outer plane only partly filled. Its layers here are equal groups of cations in order of their heights as cut, and one may span two planes.", "r²SCAN+rVV10": 7.69, "one-shot HSE06": 8.44}, {"member": "8 layers", "note": "It was cut through a plane of cations, which left at least one face grooved or stepped, with its outer plane only partly filled. Its layers here are equal groups of cations in order of their heights as cut, and one may span two planes.", "r²SCAN+rVV10": 7.7, "one-shot HSE06": 8.45}], "agreement": {"margin": 0.05, "one-shot HSE06 against r²SCAN+rVV10": {"on_each_member's_sign": {"agree": 4, "disagree": 0}, "on_each_pair's_order": {"agree": 1, "disagree": 0, "too_close_to_tell": 5}, "mean_difference": 0.752, "mean_absolute_difference_as_percent_of_the_mean_size": 9.8, "mean_absolute_difference_in_changes_between_members_as_percent_of_their_mean_size": null}}}, {"quantity": "the mean surface stress, in N/m", "methods_and_checks": ["Single points, in VASP unless another code is named, on r²SCAN+rVV10 structures that the learned potential PET-MAD searched, at 0 K with static nuclei. One-shot HSE06 is HSE06's energy and levels on r²SCAN+rVV10's orbitals, without self-consistency. It hasn't been checked against measurements. A search with twice the effort, from another seed, found a lower form, by over 0.02 J/m², in 0 of 40 bare films that keep their phase. The largest gain was 0.00 J/m², or 0% of their mean surface energy. The records give the forms so found, but a film with no such start may have missed as much."], "members": [{"member": "2 layers", "note": "It has left its phase, as it was cut."}, {"member": "4 layers", "note": "A film that we count as having left this phase is 0.21 J/m² lower in r²SCAN+rVV10. It narrowly fails our marks itself, but is counted as keeping its phase, since it has a thicker film's faces. Any faces with which it leaves its phase are passed over, so its faces needn't be those that it has at other thicknesses. It was cut through a plane of cations, which left at least one face grooved or stepped, with its outer plane only partly filled. Its layers here are equal groups of cations in order of their heights as cut, and one may span two planes.", "r²SCAN+rVV10": -0.1}, {"member": "5 layers", "note": "A film that we count as having left this phase is 0.18 J/m² lower in r²SCAN+rVV10. Any faces with which it leaves its phase are passed over, so its faces needn't be those that it has at other thicknesses. It was cut through a plane of cations, which left at least one face grooved or stepped, with its outer plane only partly filled. Its layers here are equal groups of cations in order of their heights as cut, and one may span two planes.", "r²SCAN+rVV10": 0.12}, {"member": "6 layers", "note": "A film that we count as having left this phase is 0.16 J/m² lower in r²SCAN+rVV10. Any faces with which it leaves its phase are passed over, so its faces needn't be those that it has at other thicknesses. It was cut through a plane of cations, which left at least one face grooved or stepped, with its outer plane only partly filled. Its layers here are equal groups of cations in order of their heights as cut, and one may span two planes.", "r²SCAN+rVV10": 0.07}, {"member": "8 layers", "note": "It was cut through a plane of cations, which left at least one face grooved or stepped, with its outer plane only partly filled. Its layers here are equal groups of cations in order of their heights as cut, and one may span two planes.", "r²SCAN+rVV10": 0.19}]}]}